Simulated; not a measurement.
{"formula": "Sr2DyNbO6", "space_group": "P2_1/c", "property": "point defect", "of": {"defect": "N on O's site", "site": ["O", "4e", 0.351, 0.2253, 0.0453]}, "method": {"name": "DD-RSH-CAM supercell at one k-point, with the atoms held where r²SCAN left them after a search in PBEsol, and corrected for its size", "program": "VASP 6.6.1, with our DFT code for the band gap and the permittivities, and pydefect 0.10.1 for the correction", "known_error": "Four deep acceptors' levels were 0.4 to 1.2 eV deeper than measured."}, "notes": ["Only the nearest neighbours are listed, so longer bonds may be left out.", "The remaining notes are on the crystal's structure and ground state.", "Dy is calculated as trivalent, with its 4f electrons held in the core, so their moment and levels are left out. Its PAW file is pslibrary's, regenerated with an added f projector that was set by agreement with VASP.", "The gap in r²SCAN is usually too narrow, but the 4f levels that are left out, above all Pr's and Tb's, can really lie inside a wide gap, and make the real one narrower still."], "caution": "Some of these results are doubtful; see the notes after them.", "structure": {"cell": {"a": 5.806, "b": 5.887, "c": 10.067, "beta": 125.01}, "sites": [["Sr", "4e", 0.2583, 0.0375, 0.7496], ["Dy", "2a", 0, 0, 0], ["Nb", "2d", 0.5, 0, 0.5], ["O", "4e", 0.1837, 0.0243, 0.2654], ["O", "4e", 0.2676, 0.6968, 0.0416], ["O", "4e", 0.351, 0.2253, 0.0453]], "relaxed_in": "r²SCAN", "starting_structure": "a calculated one from the Open Quantum Materials Database"}, "values": {"host_band_gap_eV": 6.16, "stable_charges": null, "transition_levels": [{"charges": "+3/+2", "above_valence_band_eV": 2.23, "below_conduction_band_eV": 3.93}, {"charges": "+2/-1", "above_valence_band_eV": null, "below_conduction_band_eV": null}]}, "ground_state": {"method": "r²SCAN", "program": "our DFT code", "energy_above_hull_meV_per_atom": 0, "magnetic_order_without_4f_moments": "none"}, "notes_on_the_results": {"notes": ["Charges from +3 to −1 were calculated, in a supercell of 80 atoms whose images lie 11.6 Å apart. There, at one mean-value k-point, away from Γ, VASP relaxed 22 defect structures with PBEsol, and then, with r²SCAN, the best at each charge that the defect held. A relaxation stops, often at its first step in the second functional, once it is predicted to gain under 4 meV more in the first or 8 meV in the second, and that gain is counted. One that runs out of steps may have up to 50 meV left. The size correction (after Kumagai and Oba) uses a static permittivity of 29 to 35 by axis. Of three sites it is on the one that is lowest at a charge of −1, by 0.01 and 0.06 eV in PBEsol. Its other charges were started only there, and on another site its levels may differ.", "VASP then ran DD-RSH-CAM on five of the defect's structures and on the perfect cell, with the atoms held. Those are the states that were stable in r²SCAN or might become so, and the hybrid hasn't tested any other charge. The valence-band top is the perfect cell's highest level, moved by r²SCAN's step from its k-point to the true top, and the gap of 6.2 eV is DD-RSH-CAM's by our DFT code. The 4f electrons of Dy are held in the core, so any band edge, level or trapping that they would bring is left out. DD-RSH-CAM's share of exact exchange falls from 100% at short range to 24% at long range, which is the inverse of the crystal's electronic permittivity, and is half way between at 0.3 Å. Where a band edge is made of d levels whose shell isn't full, DD-RSH-CAM's gap can be far too wide: by 1 to 3 eV in the monoxides from MnO to NiO (Liu et al., 2020, J. Phys.: Condens. Matter 32, 015502). In our tests it is 0.7 eV too wide in TiO₂, whose shell is empty, and in LiCoO₂, whose cobalt has no moment, it is 6.5 eV where HSE06 gives 4.2.", "The study in r²SCAN has these doubts. The closed shell at a charge of +1 came out unstable beside a stable open one, from whose structure it wasn't started. So a lower form or spin of it may have been missed, and its energy and levels aren't settled. The hybrid ran only on its structures, so a level beside a charge of +1 isn't settled here either.", "As the Fermi level rises through the gap, the defect's charge seems to go from +3 to +2, then −1. (+3/+2) lies 2.23 eV above the valence-band top and 3.93 eV below the conduction-band bottom. (+2/−1) isn't settled, and came out 2.96 eV above the valence-band top and 3.20 eV below the conduction-band bottom. It takes more than one electron at once (negative U), and there the charge +1 lies 0.16 eV higher and 0 lies 0.05 eV higher.", "Counting from the valence-band top, the study from r²SCAN's energies, in HSE06's gap of 4.9 eV, has (+3/+2) at 1.27 eV; (+2/0) at 1.96 eV; (0/−1) at 1.99 eV. That puts (+3/+2) 3.60 eV, (+2/0) 2.91 eV and (0/−1) 2.88 eV below HSE06's conduction-band bottom. Not all of that study's levels are settled.", "At a charge of −1, it has 1 Nb at 1.88 Å, 1 Dy at 2.26 Å and 1 Sr at 2.55 Å, where O had 1 Nb at 2.01 Å, 1 Dy at 2.25 Å and 1 Sr at 2.54 Å. At a charge of +2, with one unpaired electron and 62% of the atoms' spin on one N, it has 1 O at 1.38 Å and 1 Nb at 2.11 Å, where O had 1 Nb at 2.01 Å, 1 Dy at 2.25 Å and 1 Sr at 2.54 Å (of which 1 Sr is now 3.63 Å away and 1 Dy is now 2.53 Å away), and lies 1.1 Å off the site. At a charge of +3, it has 2 O at 1.45 to 1.50 Å and 1 Nb at 2.07 Å, where O had 1 Nb at 2.01 Å, 1 Dy at 2.25 Å and 1 Sr at 2.54 Å (of which 1 Sr is now 3.97 Å away and 1 Dy is now 2.72 Å away), and lies 1.3 Å off the site.", "At a charge of +3, DD-RSH-CAM leaves a force of 1.2 eV/Å, net of any in the perfect cell, on an atom, so that state might gain up to some tenths of an eV by relaxing.", "In r²SCAN another spin lay about as low at a charge of +3. The hybrid wasn't run with that spin, so such a charge may be more stable than it seems here."]}, "run_times": {"this_property": ["Our DFT code, r²SCAN DFPT permittivity and Born charges with their ground state (20 atoms, 36 k-points, 144-point k-mesh for the field's response in a reduced basis): 2.3 min on 16 vCPUs (AMD EPYC).", "Our DFT code, RPA@r²SCAN dielectric matrix at one q-point with its ground state (20 atoms, 2 k-points, 1,176 empty bands, 150 eV screening cutoff): 28 s on 16 vCPUs (AMD EPYC).", "Our DFT code, DD-RSH-CAM single point (20 atoms, 24 k-points): 47 s on 16 vCPUs (AMD EPYC).", "Our DFT code, DD-RSH-CAM's screened stand-in single point with band energies (20 atoms, 24 k-points, bands at 5 k-points): 2.1 min on 16 vCPUs (AMD EPYC).", "Our DFT code, r²SCAN single point (20 atoms, 36 k-points): 15 s on 4 vCPUs (AMD EPYC).", "Our DFT code, HSE06 single point with band energies (20 atoms, 24 k-points, bands at 5 k-points): 1.9 min on 16 vCPUs (AMD EPYC).", "Our DFT code, r²SCAN single point with band energies (20 atoms, 64 k-points, bands at 4 k-points): 21 s on 4 vCPUs (AMD EPYC).", "Our DFT code, r²SCAN DFPT Γ-point phonons, permittivity and Born charges with their ground state (20 atoms, 36 k-points, 144-point k-mesh for the field's response in a reduced basis): 8.5 min on 16 vCPUs (AMD EPYC).", "pydefect, finite-size charge corrections, 28 runs: 2 to 4 s each on 4 vCPUs, summing to 75 s.", "Its runs, timed or not, include those on the perfect crystal, and the semilocal search for the defect's structures."]}}